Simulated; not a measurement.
{"formula": "Ba2ZrO4", "space_group": "I4/mmm", "property": "point defect", "of": {"defect": "interstitial H"}, "method": {"name": "r²SCAN supercell at one k-point, searched from several starting structures in PBEsol, relaxed in VASP, given its energies by single points in our DFT code, corrected for its size, and set against HSE06's band edges", "program": "VASP 6.6.1 for the supercells' structures, with our DFT code for their energies, our DFT code for the band edges and the permittivity, and pydefect 0.10.1 for the correction", "known_error": "Hydrogen's levels were 0.07 eV from measured ones on average in eight semiconductors, though in wide gaps it came out deep where a shallow state is also seen; formation energies were 0.5 eV off for Schottky and Frenkel pairs, nearly all in halides, and a like calculation of neutral oxygen vacancies was 0.8 eV off. All those tests but the oxygen vacancies' had VASP's energies for the supercells, and not our DFT code's. The cells weren't relaxed again in our DFT code, which would usually change the energies only slightly."}, "notes": ["Charges from +1 to −1 were calculated, in a supercell of 63 atoms whose images lie 11.2 Å apart. There, at one mean-value k-point, away from Γ, VASP relaxed twelve defect structures with PBEsol, and then, with r²SCAN, the best at each charge that the defect held. A relaxation stops, often at its first step in the second functional, once it is predicted to gain under 4 meV more in the first or 8 meV in the second, and that gain is counted. One that runs out of steps may have up to 50 meV left. The size correction (after Kumagai and Oba) uses a static permittivity of 20 to 44 by axis.", "Only its likeliest places were calculated, so a lower one may have been missed. Only the nearest neighbours are listed, so longer bonds may be left out. HSE06 often makes so wide a gap too narrow, by a few tenths of an eV or, in the widest, by over 2 eV, so levels may lie further from one edge or both than is given, and one just inside the true gap may be missed. The edges' error also passes into the formation energies of charged states, and of those with a shallow or localised carrier.", "The remaining notes are on the crystal's structure and ground state.", "The gap in r²SCAN is typically 20 to 30% too narrow, by our tests."], "caution": "Some of these results are doubtful; see the notes after them.", "structure": {"cell": {"a": 4.196, "c": 13.474}, "sites": [["Ba", "4e", 0, 0, 0.3527], ["Zr", "2a", 0, 0, 0], ["O", "4c", 0, 0.5, 0], ["O", "4e", 0, 0, 0.1572]], "relaxed_in": "r²SCAN", "starting_structure": "a calculated one from the Materials Project"}, "values": {"host_band_gap_eV": 4.6, "stable_charges": [1, -1], "transition_levels": [{"charges": "+1/-1", "above_valence_band_eV": 3.27, "below_conduction_band_eV": 1.34}], "formation_energy_with_fermi_level_at_valence_band_top_eV": {"+1": -1.8, "-1": 4.74}, "formation_energy_with_fermi_level_in_mid_gap_eV": 0.5, "growth_for_these_energies": {"favours_the_defect": "most", "chemical_potentials_from_elements_at_0_K_eV": {"H": -0.71}, "in_equilibrium_with": ["H₂ gas at 1000 K and 1 bar"]}}, "ground_state": {"method": "r²SCAN", "program": "our DFT code", "energy_above_hull_meV_per_atom": 0, "magnetic_order": "none"}, "notes_on_the_results": {"notes": ["Aligned by the mean electrostatic potential, HSE06's valence-band top lies 0.74 eV below r²SCAN's, and its conduction-band bottom 0.24 eV above r²SCAN's, whose gap is 3.63 eV with the supercell's settings. Unless it is said below, a deep level stays put while those edges move, so its depth changes by that edge's shift.", "The formation energies and levels are from single points in our DFT code with r²SCAN, at the same k-point, on the structures that VASP relaxed: the perfect cell's and the defect's at charges of +1, 0 and −1, and also as the trapped electron distorts it. The elements' energies are our DFT code's too, as the chemical potentials are. The structures, the spins and the orbitals that decide which states count are VASP's. So are r²SCAN's own gap and band edges above.", "The level (+1/−1) takes more than one electron at once (negative U), and there the charge 0 lies 0.80 eV higher with its electron self-trapped (and its self-interaction taken out).", "At a charge of +1, it has 1 O at 0.97 Å. At a charge of −1, it has 4 Ba at 2.48 Å and 4 O at 2.75 Å.", "These further numbers aren't settled. The distortion that traps the electron costs 2.34 eV, so that its light would peak at 1.73 eV.", "With the Fermi level at the valence-band top, the formation energy is 2.27 eV at a charge of 0. By these runs that charge is never stable.", "H₂ is taken as no richer than at 1000 K and 1 bar, and all else is at 0 K. Steam and hydrogen's other gaseous compounds are counted only as solids at 0 K, so in a crystal that hydrogen reduces easily the true formation energy is higher. With the Fermi level less than 1.80 eV above the valence-band top its energy is below zero, so it would form until it had pushed the Fermi level back."]}, "run_times": {"this_property": ["Our DFT code, r²SCAN single point, 6 runs: from 6 s (7 atoms, 72 k-points) to 97 s (64 atoms, 1 k-point, spin-polarised) on 4 vCPUs, summing to 4.9 min.", "Our DFT code, HSE06 single point with band energies (7 atoms, 75 k-points, bands at 3 k-points): 19 s on 16 vCPUs (AMD EPYC).", "Our DFT code, r²SCAN single point with band energies, 2 runs (7 atoms, 147 k-points): 5 s (bands at 19 k-points) and 6 s (bands at 4 k-points) on 4 vCPUs.", "Our DFT code, r²SCAN DFPT Γ-point phonons, permittivity and Born charges with their ground state (7 atoms, 72 k-points, 72-point k-mesh for the density and further k-points of its own for the field's response): 48 s on 4 vCPUs (Intel Xeon Platinum 8259CL).", "pydefect, finite-size charge corrections, 18 runs: 2 to 4 s each on 4 vCPUs, summing to 48 s.", "Its runs, timed or not, include those on the perfect crystal, and any on an element, but not those behind its hull of competing phases."]}}